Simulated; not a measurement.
{"formula": "Ba4AgSb3O12", "space_group": "Im-3m", "property": "refractive index and optical absorption", "method": {"name": "r²SCAN by independent particles, moved to HSE06's gap, without excitons, local fields, phonons or spin–orbit coupling", "program": "dft", "known_error": "In our tests on 54 crystals with direct gaps over 1.2 eV, it missed the refractive index measured below the gap by 3% on average, while Abbe numbers were about a quarter too high, and absorption near the edge was often only half the measured."}, "notes": ["The onsets share the error of HSE06's gap. In our tests on 80 compounds of Cu or Ag, HSE06 missed the measured gap by 0.35 eV on average, and was usually too narrow.", "The remaining notes are on the crystal's structure and ground state.", "r²SCAN puts Cu's and Ag's filled d levels too high, so such a compound's gap is typically 0.8 to 1.5 eV too narrow, and can close."], "caution": "Some of these results are doubtful; see the notes after them.", "structure": {"cell": {"a": 8.362}, "sites": [["Ag", "2a", 0, 0, 0], ["Ba", "8c", 0.25, 0.25, 0.25], ["Sb", "6b", 0, 0.5, 0.5], ["O", "12d", 0.25, 0, 0.5], ["O", "12e", 0.2739, 0, 0]], "relaxed_in": "r²SCAN", "starting_structure": "a calculated one from the Alexandria database"}, "values": {"refractive_index_at_long_wavelengths": 2.15, "electronic_permittivity": 4.64, "refractive_index_at_589_nm": 2.26, "abbe_number": null, "onset_of_direct_absorption_at_1_per_μm_eV": 1.63, "onset_above_band_gap_eV": 0.38, "onset_of_direct_absorption_at_10_per_μm_eV": 3.23, "direct_absorption_at_589_nm_per_μm": 2.1, "efficiency_of_an_ideal_solar_cell_0.5_μm_thick_by_direct_absorption_percent": 22.8}, "ground_state": {"method": "r²SCAN", "program": "dft", "energy_above_hull_meV_per_atom": 0, "magnetic_order": "none"}, "notes_on_the_results": {"notes": ["Every transition is moved up by 0.83 eV, which makes the least direct gap 1.25 eV, as in HSE06. That is also its band gap.", "The transition across r²SCAN's least direct gap, at Γ, is forbidden or nearly so: its Kane energy 2|p|²/m is under 0.01 eV. The first transition at that point whose mean Kane energy is 1 eV or more lies 1.90 eV higher.", "Direct absorption that is under 1 per μm, but can still matter in a thick piece, begins at the least direct gap of 1.25 eV.", "Up to 8 eV, the mean ε₂, smoothed, has peaks of 2.4 at 3.6 eV, 2.6 at 5.6 eV and 2.2 at 6.8 eV.", "Light of 589 nm lies above the direct gap, so the index there is the real part of a complex one, which we haven't tested and which can change fast with the wavelength. The index rises by 0.0435 from 656 to 486 nm, for an Abbe number of 29.1, which doesn't count, since the crystal absorbs at or near those wavelengths.", "Sunlight (AM1.5G) offers 37.4 mA/cm² above the band gap of 1.25 eV, of which a film 500 nm thick on a mirror, with no reflection at its front, absorbs 26.1. With only the radiative loss of a perfect absorber with that gap, a film's efficiency would be 22.8%. That is as uncertain as the absorption near the edge.", "The shift exceeds the gap that it corrects, so the strength of the absorption near the edge is uncertain. If p, d or f levels of Sb form a band edge, spin–orbit coupling mixes them, which can brighten a weak or forbidden transition, though not one that parity forbids."]}, "run_times": {"this_property": ["HSE06 single point (20 atoms, 4×4×4 k-mesh): 27 s on 16 vCPUs (AMD EPYC).", "r²SCAN single point with independent-particle optics, 2 runs (20 atoms, 5×5×5 k-mesh): 15 s (1 k-point for the optics, 44 empty bands) and 6.0 min (82 empty bands) on 4 vCPUs (AMD EPYC).", "Together these used 32 vCPU-minutes."]}}